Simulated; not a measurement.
{"formula": "Ti3Pt4Sb4", "space_group": "I-42m", "property": "Seebeck coefficient against doping and temperature", "of": {"carriers": "electrons"}, "method": {"name": "Boltzmann equation at a constant relaxation time, on HSE06's bands with spin–orbit coupling", "program": "The DFT code and BoltzTraP2 26.3.1", "known_error": "In our tests on 16 doped crystals with gaps under 1 eV in r²SCAN, it missed 66 measured coefficients by 20 μV/K in the median, and nine in ten by under 70. Our tests had bands that were fitted to HSE06's levels at fewer k-points."}, "notes": ["In an intermetallic compound of a transition metal, HSE06 can make the gap far too wide.", "Each mass is that of one parabolic band with as many electrons and the same conductivity or Seebeck coefficient.", "The values without an axis are for grains of all orientations side by side.", "While one sign of carrier conducts, the coefficient depends on how the relaxation time changes with energy, and not on its length. The second set of values has scattering in proportion to the density of states, which in doped crystals missed measurements by more, nearly always falling short, and sometimes had the wrong sign.", "Doping only moves the Fermi level in the static crystal's bands, which is crude at 10²¹ per cm³. Phonon drag and polarons are left out, and whether the crystal can be so doped or so heated isn't calculated."], "caution": "Some of these results are doubtful; see the notes after them.", "values": {"net_doping_per_cm3": [1e+18, 1e+19, 1e+20, 1e+21], "seebeck_coefficient_microvolt_per_K": {"300 K": [-559, -363, -189, -83], "600 K": [-694, -496, -305, -147], "900 K": [-746, -568, -372, -192]}, "seebeck_coefficient_with_scattering_by_density_of_states_microvolt_per_K": {"300 K": [-484, -288, -110, -22], "600 K": [-589, -392, -202, -57], "900 K": [-650, -463, -268, -97]}, "seebeck_coefficient_by_axis_microvolt_per_K": {"a": {"300 K": [-567, -371, -196, -91], "600 K": [-706, -508, -317, -158], "900 K": [-755, -580, -384, -202]}, "c": {"300 K": [-549, -353, -180, -70], "600 K": [-674, -476, -285, -126], "900 K": [-727, -544, -349, -170]}}, "conductivity_over_relaxation_time_1e18_per_ohm_m_s": {"300 K": [0.018, 0.18, 1.8, 16], "600 K": [0.016, 0.16, 1.6, 14], "900 K": [0.013, 0.13, 1.3, 12]}, "conductivity_over_relaxation_time_by_axis_1e18_per_ohm_m_s": {"a": {"300 K": [0.015, 0.16, 1.6, 16], "600 K": [0.015, 0.15, 1.5, 14], "900 K": [0.013, 0.13, 1.3, 12]}, "c": {"300 K": [0.023, 0.23, 2.2, 17], "600 K": [0.018, 0.18, 1.8, 14], "900 K": [0.014, 0.14, 1.3, 11]}}, "undoped_seebeck_coefficient_microvolt_per_K": {"600 K": 174, "900 K": 108}, "undoped_seebeck_coefficient_with_scattering_by_density_of_states_microvolt_per_K": {"600 K": -251, "900 K": -107}, "undoped_seebeck_coefficient_by_axis_microvolt_per_K": {"a": {"600 K": 309, "900 K": 153}, "c": {"600 K": -151, "900 K": 0}}, "undoped_conductivity_over_relaxation_time_1e18_per_ohm_m_s": {"600 K": 1.7e-05, "900 K": 0.0027}, "undoped_conductivity_over_relaxation_time_by_axis_1e18_per_ohm_m_s": {"a": {"600 K": 1.8e-05, "900 K": 0.0029}, "c": {"600 K": 1.5e-05, "900 K": 0.0024}}, "undoped_carriers_of_each_sign_per_cm3": {"600 K": 480000000000000.0, "900 K": 9.2e+16}, "fermi_level_above_the_conduction_band_bottom_eV": {"300 K": [-0.1, -0.04, 0.03, 0.17], "600 K": [-0.27, -0.15, -0.02, 0.14], "900 K": [-0.48, -0.3, -0.12, 0.09]}, "conductivity_mass_in_electron_masses": {"300 K": [1.6, 1.6, 1.6, 1.7], "600 K": [1.7, 1.7, 1.8, 2.0], "900 K": [2.1, 2.1, 2.2, 2.4]}, "seebeck_mass_in_electron_masses": {"300 K": [1.7, 1.7, 1.9, 2.9], "600 K": [2.4, 2.4, 2.5, 3.0], "900 K": [2.8, 2.8, 2.8, 3.0]}, "highest_power_factor_over_relaxation_time_1e10_W_per_m_K2_s": {"300 K": 11, "600 K": 31, "900 K": 43}, "doping_at_that_power_factor_per_cm3": {"300 K": 1e+21, "600 K": 1e+21, "900 K": 1e+21}, "seebeck_coefficient_at_that_power_factor_microvolt_per_K": {"300 K": -83, "600 K": -147, "900 K": -192}, "with_a_coefficient_of_at_least_100_microvolt_per_K": {"highest_power_factor_over_relaxation_time_1e10_W_per_m_K2_s": {"300 K": 10}, "doping_at_that_power_factor_per_cm3": {"300 K": 6e+20}, "seebeck_coefficient_at_that_power_factor_microvolt_per_K": {"300 K": -100}}, "gap_of_these_bands_eV": 1.36}, "structure": {"cell": {"a": 6.207, "c": 12.18}, "sites": [["Ti", "2a", 0, 0, 0], ["Ti", "4d", 0, 0.5, 0.25], ["Pt", "8i", 0.2319, 0.2319, 0.1309], ["Sb", "4c", 0, 0.5, 0], ["Sb", "4e", 0, 0, 0.2684]], "relaxed_in": "r²SCAN", "starting_structure": "a calculated one from the Open Quantum Materials Database"}, "ground_state": {"method": "r²SCAN", "program": "dft", "energy_above_hull_meV_per_atom": 0, "magnetic_order": "none"}, "notes_on_the_results": {"notes": ["HSE06's levels were calculated at every k-point. A rough fit to them, from r²SCAN's bands, served only to choose the first of those k-points.", "The bands have a gap of 1.36 eV, against a gap of 0.86 eV in r²SCAN with spin–orbit coupling.", "Within 0.3 eV of their bottom, the conduction bands have minima at the zone-boundary point k = (0, 0, 1) (one valley), at the zone-boundary point k = (0, 0, 1) (one valley, 0.06 eV higher), at the zone-boundary point k = (0, 0, 1) (one valley, 0.12 eV higher) and at the zone-boundary point k = (0, 0, 1) (one valley, 0.17 eV higher). Here k is in the reciprocal axes of the conventional cell. Valleys with a barrier of under 15 meV between them count as one. Where two bands cross, the interpolation can make the crossing look like a valley.", "The sums count the calculated bands' states within 1.2 eV of the band edges, with BoltzTraP2's limit on the Fermi function's argument (fd._FD_XMAX) set to 60. For the second set, our script finds the mean squared velocity at each energy in bins of 0.005 meV, on up to eight randomly shifted k-meshes.", "BoltzTraP2 interpolated the bands from 138 k-points that symmetry leaves distinct, and misses further points near the edges by about 2 meV. As a check, the sums were repeated with those further points in the interpolation, with other random shifts. That changes the given tables of Seebeck coefficients and conductivities by 9% or less, with a coefficient's size taken as at least 86 μV/K and at most 500.", "The undoped crystal's own electrons and holes change the coefficient by 10 μV/K or more up to 10¹⁸ per cm³ at 900 K, and the second set's often at heavier doping and lower temperature too. Those values hang on the gap, and on giving electrons and holes the same relaxation time.", "The undoped values hang on the gap, and the coefficient above all on the assumption that electrons and holes have the same relaxation time. At 600 and 900 K the two sets disagree even in its sign, so the bands alone don't settle it. At 600 and 900 K they hold only for a perfect crystal, since a real one's defects can outnumber so few carriers. At 300 K so few carriers cross the gap that they aren't given.", "The highest power factor is sought among the dopings of 10¹⁷ to 10²¹ per cm³ that give the coefficient the carriers' own sign, and leave the Fermi level within 0.5 eV of the gap. At 300, 600 and 900 K it is still rising at one of those limits. At 300 K its coefficient is under 100 μV/K in size, so the carriers' own conduction of heat would leave a poor thermoelectric.", "The remaining notes are on the crystal's structure and ground state.", "Without spin–orbit coupling, a narrow gap in r²SCAN of a compound of Sb, Te, Hg or Tl can be too wide as well as too narrow."]}, "run_times": {"this_property": ["r²SCAN+SOC single point with band energies, 7 runs (11 atoms, 75 k-points): from 11 s (bands at 8 k-points) to 42 s (bands at 59 k-points) on 16 vCPUs, summing to 2.8 min.", "Gaussian-process model of a hybrid's correction to the bands, 5 runs: 1 to 3 s each on 4 vCPUs (Intel Xeon), summing to 11 s.", "HSE06+SOC single point with band energies, 5 runs (11 atoms, 16 k-points, light settings): from 2.2 min (bands at 9 k-points) to 3.3 min (bands at 12 k-points) on 16 vCPUs, summing to 13 min.", "HSE06+SOC single point with band energies, 3 runs (11 atoms, 16 k-points, light settings): from 5.0 min (bands at 10 k-points) to 1.7 h (bands at 87 k-points) on 16 vCPUs (Intel Xeon), summing to 2.2 h.", "BoltzTraP2, band interpolation and Boltzmann transport, 2 runs (11 atoms, 32 bands): 77 s (138 irreducible k-points) and 81 s (178 irreducible k-points) on 4 vCPUs (AMD EPYC).", "BoltzTraP2, band interpolation and search for valleys (11 atoms, 32 bands, 138 irreducible k-points): 6 s on 4 vCPUs (AMD EPYC).", "Together these used 40 vCPU-hours."]}}